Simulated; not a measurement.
{"formula": "La3BeInS7", "space_group": "P6_3", "property": "lattice thermal conductivity", "of": {"temperature_K": 300}, "method": {"name": "the phonons' Boltzmann equation with three-phonon, four-phonon and isotope scattering, and wave-like tunnelling between branches, on forces from r²SCAN", "program": "The DFT code, phono3py 4.13 and FourPhonon 1.3, with our own scripts for the force constants", "known_error": "In our test of r²SCAN near 300 K on 44 crystals that are bonded in three dimensions, it lay typically 13% above single crystals' measured values and 50% above polycrystals', and one in ten was off by a factor of 2."}, "notes": ["The crystal is taken as perfectly ordered, and any mixing of its elements on one kind of site, as in a solid solution, would usually lower the conductivity, and greatly if their masses differ widely.", "The conductivity is a mean over directions, for the perfect lattice as it is at 0 K, whether or not that survives to this temperature.", "The force constants were fitted to the forces in 58 randomly displaced supercells, with Born charges found by perturbation theory with r²SCAN.", "The strongest bonds set the cubic forces' share, which says little of a loosely held atom.", "The carriers' medians are weighted by the heat that each mode carries, and that of the free path needn't be the product of the other two. These medians follow whichever modes still carry the heat, so more scattering can raise them.", "Branches are counted from the lowest at each wavevector.", "The phonons' mesh has 225 wavevectors, and a listed mode's share of the heat is that of all its equivalent wavevectors together. The modes nearest Γ also stand for the longer waves that the mesh misses, so their shares, and those of the lowest frequencies, depend on the mesh.", "Tunnelling between branches is in the conductivity, and is left out of the shares of the heat and of the medians.", "An element's sites are numbered in the order in which the structure lists them.", "Wavevectors q are in the reciprocal axes of the conventional cell.", "The remaining notes are on the crystal's structure and ground state.", "The gap in r²SCAN is typically 20 to 30% too narrow, by our tests."], "values": {"conductivity_W_per_m_K": 1.8, "conductivity_by_axis_W_per_m_K": {"a": 1.5, "b": 1.5, "c": 2.5}, "isotopically_pure_conductivity_W_per_m_K": 1.8, "conductivity_in_100_nm_grains_W_per_m_K": 1.2, "conductivity_by_axis_within_one_100_nm_grain_W_per_m_K": {"a": 1.0, "b": 1.0, "c": 1.7}, "frequency_below_which_heat_is_carried_in_100_nm_grains_cm-1": {"50%": 41, "90%": 138}, "percent_of_heat_by_the_lowest_three_branches_in_100_nm_grains": 69, "lattice_thermal_diffusivity_mm2_per_s": 1.1, "isochoric_heat_capacity_MJ_per_m3_K": 1.62, "heat_carriers": {"median_free_path_nm": 58, "median_speed_km_per_s": 2.4, "median_lifetime_ps": 16, "percent_of_heat_capacity_that_carries_half_the_heat": 0.34}, "frequency_below_which_heat_is_carried_cm-1": {"50%": 34, "90%": 100}, "percent_of_heat_by_frequency_cm-1": {"0 to 20": 9, "20 to 40": 52, "40 to 60": 20, "60 to 80": 5, "80 to 100": 2, "100 to 120": 2, "120 to 140": 1, "140 to 160": 2, "over 160": 4}, "percent_of_heat_by_branch": {"1": 26, "2": 24, "3": 30, "4": 2, "5": 2, "6": 1, "7 to 72": 16}, "modes_that_carry_the_most_heat": [{"branch": 3, "at": "q = (1/5, 0, 1/9)", "equivalent_wavevectors": 12, "frequency_cm-1": 43, "speed_km_per_s": 3.9, "lifetime_ps": 16, "percent_of_heat": 9.4}, {"branch": 3, "at": "q = (1/5, 0, 0)", "equivalent_wavevectors": 6, "frequency_cm-1": 34, "speed_km_per_s": 4.1, "lifetime_ps": 22, "percent_of_heat": 8.9}, {"branch": 3, "at": "q = (0, 0, 1/9)", "equivalent_wavevectors": 2, "frequency_cm-1": 26, "speed_km_per_s": 4.3, "lifetime_ps": 72, "percent_of_heat": 8.7}, {"branch": 1, "at": "q = (1/5, 0, 1/9)", "equivalent_wavevectors": 12, "frequency_cm-1": 23, "speed_km_per_s": 2.2, "lifetime_ps": 37, "percent_of_heat": 7.2}, {"branch": 2, "at": "q = (1/5, 0, 1/9)", "equivalent_wavevectors": 12, "frequency_cm-1": 25, "speed_km_per_s": 2.5, "lifetime_ps": 24, "percent_of_heat": 5.5}, {"branch": 1, "at": "q = (1/5, 0, 0)", "equivalent_wavevectors": 6, "frequency_cm-1": 20, "speed_km_per_s": 2.5, "lifetime_ps": 36, "percent_of_heat": 5.3}, {"branch": 2, "at": "q = (1/5, 0, 0)", "equivalent_wavevectors": 6, "frequency_cm-1": 20, "speed_km_per_s": 2.6, "lifetime_ps": 30, "percent_of_heat": 4.9}, {"branch": 1, "at": "q = (1/5, 0, 2/9)", "equivalent_wavevectors": 12, "frequency_cm-1": 33, "speed_km_per_s": 2.1, "lifetime_ps": 18, "percent_of_heat": 2.5}], "heat_capacity_weighted_anharmonic_linewidth_percent_of_frequency": 2.6, "cubic_forces_at_classical_thermal_displacements_percent_of_harmonic": 19, "four_phonon_percent_of_heat_carrying_phonons_scattering": 5, "tunnelling_percent_of_conductivity": 14}, "structure": {"cell": {"a": 10.202, "c": 6.213}, "sites": [["La", "6c", 0.1416, 0.3947, 0], ["Be", "2b", "1/3", "2/3", 0.4124], ["In", "2a", 0, 0, 0.2943], ["S", "2b", "1/3", "2/3", 0.759], ["S", "6c", 0.0871, 0.2364, 0.5525], ["S", "6c", 0.1133, 0.5916, 0.282]], "relaxed_in": "r²SCAN", "starting_structure": "a calculated one from the Materials Project"}, "ground_state": {"method": "r²SCAN", "program": "dft", "energy_above_hull_meV_per_atom": 76, "magnetic_order": "none"}, "notes_on_the_results": {"notes": ["The conductivity would be 5% higher without four-phonon scattering, and unchanged in the relaxation-time approximation.", "Our own correction for the longest sound waves, which phono3py's mesh samples poorly, gives 18% of the conductivity.", "The grains' walls are taken to scatter every phonon. The conductivity in grains includes 0.25 W/(m K) of tunnelling, which was calculated again with the walls' scattering added to the modes' widths. The values by axis within one grain include tunnelling.", "Tunnelling isn't calculated again for the mean values without four-phonon scattering and with one isotope of each element, but is held at 0.25 W/(m K).", "By the fitted force constants, the lowest optical mode at Γ is 54 cm⁻¹, with 64% of its kinetic energy on La, 22% on S (17% on S2) and 14% on In; and the lowest mode of the waves that double the cell, at M, is 42 cm⁻¹, moving the atoms mostly perpendicular to c, with 56% of its kinetic energy on La, 23% on S (13% on S2) and 21% on In. A mode can be low because its atoms are heavy, so these shares needn't show which atom is held most loosely.", "A separate calculation of its harmonic spectrum, by frozen waves, found no imaginary mode at its own wavevectors."]}, "run_times": {"this_property": ["Drawing of randomly displaced supercells: 2 s on 4 vCPUs (AMD EPYC).", "r²SCAN single point, 62 runs: from 13 s (72 atoms, 3 k-points) to 75 s (120 atoms, 9 k-points) on 16 vCPUs (AMD EPYC), summing to 28 min.", "r²SCAN DFPT permittivity and Born charges with their ground state (24 atoms, 45 k-points, further k-points of its own for the field's response): 35 s on 16 vCPUs (AMD EPYC).", "phono3py and FourPhonon, phonon Boltzmann transport with three-phonon scattering and randomly sampled four-phonon processes, after a fit of force constants to given forces (24 atoms, 225 three-phonon q-points): 2.9 min on 16 vCPUs (AMD EPYC).", "Together these used 8.3 vCPU-hours."]}}